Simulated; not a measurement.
{"formula": "Bi2O3", "space_group": "R-3c", "property": "band gap", "method": {"name": "HSE06, without phonons or spin–orbit coupling, but for the values that name the coupling", "program": "dft", "known_error": "In our tests on 56 compounds of Tl, Pb or Bi, HSE06 without spin–orbit coupling missed the measured gap by 0.5 eV on average, and was usually too wide."}, "notes": ["HSE06's band edges were sought on its k-mesh, at points where the ground state's bands lie at or near their edges, and where its own levels pointed to a narrower gap. So a place that symmetry doesn't fix is usually taken from those bands, and is only rough.", "The change that spin–orbit coupling makes to the gap is from HSE06 made self-consistent with it.", "In our tests on 16 gaps under 4 eV, HSE06 with the coupling was 0.2 eV narrower than measured on average, and it can be 1 eV narrower in an ionic crystal.", "Coordinates of k are in the reciprocal axes of the conventional cell."], "structure": {"cell": {"a": 6.368, "c": 13.802}, "sites": [["Bi", "12c", 0, 0, 0.1352], ["O", "18e", 0.2495, 0, 0.25]], "relaxed_in": "r²SCAN", "starting_structure": "a calculated one from the Alexandria database"}, "values": {"band_gap_eV": 3.26, "gap_type": "indirect", "valence_top_at": "Γ", "conduction_bottom_at": "near k = (0, 0.57, 0.43)", "least_direct_gap_eV": 3.7, "least_direct_gap_at": "near k = (0, 0.52, 0.62)", "band_gap_with_spin_orbit_eV": 2.99, "least_direct_gap_with_spin_orbit_eV": 3.43}, "measured": ["Measured on Bi2O3 (phase not stated): band gap 2.8 eV (300 K, direct).", "Measured on Bi2O3 (β, tetragonal, P-421c): band gap 2.58 eV.", "Measured on Bi2O3 (tetragonal): band gap 2.78 eV.", "Measured on Bi2O3 (P21/c): band gap 2.8 eV (approximate)."], "ground_state": {"method": "r²SCAN", "program": "dft", "energy_above_hull_meV_per_atom": 44, "band_gap_eV": 2.6, "band_gap_with_spin_orbit_eV": 2.32, "magnetic_order": "none"}, "notes_on_the_results": {"notes": ["The remaining notes are on the crystal's structure and ground state.", "The crystal lies 44 meV per atom above another structure of this formula, a measured one (COD 1526458) in space group P2_1/c."]}, "run_times": {"this_property": ["HSE06 single point with band energies, 2 runs (10 atoms, bands at 3 k-points): 10 s (3×3×3 k-mesh) and 14 s (4×4×4 k-mesh) on 16 vCPUs (AMD EPYC).", "HSE06+SOC single point with band energies (10 atoms, 3×3×3 k-mesh, bands at 3 k-points): 59 s on 16 vCPUs (AMD EPYC).", "Together these used 22 vCPU-minutes."]}}